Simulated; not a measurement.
{"formula": "NaNpCl5", "space_group": "C2/c", "property": "relaxed structure and formation energy", "method": {"name": "r²SCAN+rVV10", "program": "dft", "known_error": "On compounds of Pa to Cm in our tests, with or without rVV10, it missed over 50 measured formation enthalpies by 0.07 to 0.08 eV per atom and 147 volumes by 2.2% on average."}, "notes": ["A learned potential took the relaxation's first steps, and DFT finished it. No distortion of lower symmetry was looked for, except any that an order of spins or orbitals brings, so the crystal may be unstable against one.", "The values with spin–orbit coupling rest on a further run, with no atom moved and the spins started along c. All the others leave it out. With Pa to Cm we haven't tested the coupling's effect on the formation energy against measurement, and it can differ much between functionals and between programs.", "The hull is built from a list of measured and predicted phases of these elements, in the same method. Most of those were relaxed by a learned potential and then loosely by DFT, which in a few left the potential's cell as it was.", "In our tests the cohesive energies of Th to Cm missed by up to 1 eV per atom.", "A label such as Cl1 counts that element's sites, in the structure's order.", "The formation energy is relative to bcc Na, α-Np and Cl₂ molecules.", "Our list of phases has no other structure of this formula, so none was compared.", "A partly filled 5f shell has several states in r²SCAN, and a calculation can end in one that is up to 0.1 eV per atom above the lowest, with another gap and another ranking of the magnetic orders.", "The moments on neptunium are the spins alone, without the orbital moment, which opposes the spin and is usually as large or larger. The real moments on neptunium, and their order, may be quite different, or they may vanish.", "Neptunium has no stable isotope, so this crystal is radioactive.", "r²SCAN+rVV10 can choose the wrong magnetic order, or give one to a crystal that really has none."], "caution": "Some of these results are doubtful; see the notes after them.", "structure": {"cell": {"a": 11.351, "b": 7.957, "c": 10.246, "beta": 115.62}, "sites": [["Na", "4e", 0, 0.4782, 0.25], ["Np", "4a", 0, 0, 0], ["Cl", "4e", 0, 0.1117, 0.25], ["Cl", "8f", 0.0751, 0.2986, 0.9756], ["Cl", "8f", 0.236, 0.0965, 0.6417]], "relaxed_in": "r²SCAN+rVV10", "before_relaxation": {"source": "a calculated one from the Alexandria database", "space_group": "C2/c", "cell": {"a": 11.751, "b": 8.307, "c": 10.37, "beta": 116.25}, "sites": [["Na", "4e", 0, 0.4766, 0.25], ["Np", "4a", 0, 0, 0], ["Cl", "4e", 0, 0.1059, 0.25], ["Cl", "8f", 0.0561, 0.2931, 0.9694], ["Cl", "8f", 0.2349, 0.0724, 0.6373]]}}, "values": {"formation_energy_eV_per_atom": -2.135, "energy_above_hull_meV_per_atom": 53, "cohesive_energy_eV_per_atom": 3.94, "band_gap_eV": 1.49, "gap_is_direct": true, "least_direct_gap_eV": 1.49, "density_g_per_cm3": 3.48, "volume_Å3_per_atom": 29.8, "magnetic_order": "ferromagnetic", "kind_of_order_is_decided_in_this_method": false, "net_moment_μB_per_formula_unit": 3.0, "formation_energy_with_spin_orbit_eV_per_atom": -2.132, "band_gap_with_spin_orbit_eV": 1.42, "dimensions_of_bonding": 3, "is_polar": false, "nearest_neighbours_Å": {"Np–Cl": 2.55, "Na–Cl": 2.74}, "neighbours": {"Na": "7 Cl (5 at 2.74 to 2.92 and 2 at 3.57 Å)", "Np": "6 Cl (2 at 2.55, 2 at 2.57 and 2 at 2.71 Å) [NpCl₆ octahedron, angles 86 to 94°]", "Cl1": "2 Np at 2.71 Å and 1 Na at 2.92 Å", "Cl2": "1 Np at 2.57 Å and 2 Na at 2.74 and 3.57 Å", "Cl3": "1 Np at 2.55 Å and 1 Na at 2.77 Å"}, "lowest_mixture_of_other_formulas": [{"formula": "Na2NpCl6", "space_group": "P4_2/mnm", "share_of_atoms": 0.643, "formation_energy_eV_per_atom": -2.19, "structure_is_from": "Alexandria"}, {"formula": "NpCl4", "space_group": "I4_1/a", "share_of_atoms": 0.357, "formation_energy_eV_per_atom": -2.186, "structure_is_by_analogy": true}], "energy_above_that_mixture_meV_per_atom": 53}, "notes_on_the_results": {"notes": ["Through its 7 Cl, Na shares edges with 2 Na and 2 Np, and corners with 4 Np. Through its 6 Cl, Np shares edges with 2 Na, and corners with 4 Na and 2 Np (Np–Cl–Np 142°).", "The NpCl₄ in the mixture lies 5 meV per atom below a measured form, which is in space group I4_1/amd (COD 4031207).", "The magnetic order is undecided, since the lowest states are too close to rank with confidence.", "The gap depends on the order: in r²SCAN+rVV10 and on the same k-points, another state, with opposed spins and no net moment, has a gap that is 0.06 eV wider.", "The band gap is direct, at Γ. Both edges of the gap belong to the majority spin. r²SCAN puts the filled 5f levels of neptunium too high and the empty ones too low, so the real gap may be much wider than r²SCAN's, as it was by 1.5 to 2 eV in our tests of three dioxides."]}, "run_times": {"relaxation_and_ground_state": ["The learned potential PET-OMat, first guess at the structure, which DFT may not use (14 atoms): 8 s on 4 vCPUs (Intel Xeon).", "r²SCAN+rVV10 single point, 16 runs (spin-polarised): from 22 s (14 atoms, 36 k-points, light settings) to 3.7 min (28 atoms, 48 k-points) on 16 vCPUs (Intel Xeon), summing to 22 min.", "r²SCAN+rVV10 single point (14 atoms, 30 k-points, light settings): 55 s on 4 vCPUs (Intel Xeon).", "r²SCAN+rVV10 relaxation (14 atoms, 30 k-points, spin-polarised, 10 steps): 4.2 min on 16 vCPUs (Intel Xeon).", "r²SCAN+rVV10 single point with band energies, 3 runs (14 atoms, spin-polarised): from 29 s (18 k-points, bands at 15 k-points) to 1.9 min (96 k-points, bands at 79 k-points) on 16 vCPUs, summing to 3.3 min.", "r²SCAN+rVV10+SOC single point with band energies (14 atoms, 18 k-points, bands at 15 k-points): 3.0 min on 16 vCPUs (Intel Xeon).", "Together these used 8.8 vCPU-hours."]}}